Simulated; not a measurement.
{"formula": "NbPd15Sn4", "space_group": "P4/mmm", "property": "relaxed structure and formation energy", "method": {"name": "r²SCAN", "program": "dft", "known_error": "On alloys and other crystals with few anions or none in our tests, it missed measured formation enthalpies by 0.05 eV per atom and volumes by 1.5% on average. Its competing phases and elements may have used any of our builds. Put on one zero, their energies agreed within 0.13 meV per atom in nine of ten, but about one magnetic run in fifty ended in another state."}, "notes": ["A learned potential took the relaxation's first steps, and DFT finished it. No distortion of lower symmetry was looked for, except any that an order of spins or orbitals brings, so the crystal may be unstable against one.", "The values with spin–orbit coupling rest on a further run, with no atom moved. All the others leave it out.", "The hull is built from a list of measured and predicted phases of these elements, in the same method. Most of those were relaxed by a learned potential and then loosely by DFT, which in a few left the potential's cell as it was.", "In our tests the cohesive energies of 22 transition metals missed by 0.4 eV per atom on average, and a compound carries its elements' errors in proportion.", "The states at the Fermi level are averaged over about 0.1 eV.", "A label such as Pd1 counts that element's sites, in the structure's order.", "The formation energy is relative to bcc Nb, fcc Pd (ferromagnetic in r²SCAN, unlike the real metal; the moments lower that metal by about 10 meV per Pd atom) and grey Sn.", "Our list of phases has no other structure of this formula, so none was compared.", "r²SCAN puts grey tin, the reference for Sn, about 0.1 eV per atom too far below white tin, the metal (against the real difference in Mehl et al., arXiv:2010.07168). So a metal's formation energy can be about 0.1 eV too high for each Sn atom, as our fit to measured intermetallics also finds, with a wide scatter. That changes its energy above the hull only where elemental Sn is a competing phase."], "values": {"formation_energy_eV_per_atom": -0.489, "energy_above_hull_meV_per_atom": 0, "cohesive_energy_eV_per_atom": 4.54, "band_gap_eV": 0.0, "states_at_fermi_level_per_eV_per_atom": 0.16, "unenhanced_sommerfeld_coefficient_mJ_per_K2_per_mol_of_atoms": 0.37, "density_g_per_cm3": 11.32, "volume_Å3_per_atom": 15.87, "magnetic_order": "none", "formation_energy_with_spin_orbit_eV_per_atom": -0.485, "band_gap_with_spin_orbit_eV": 0.0, "states_at_fermi_level_with_spin_orbit_per_eV_per_atom": 0.16, "dimensions_of_bonding": 3, "is_polar": false, "nearest_neighbours_Å": {"Nb–Pd": 2.75, "Pd–Pd": 2.75, "Pd–Sn": 2.78}, "neighbours": {"Nb": "12 Pd (8 at 2.75 and 4 at 2.82 Å) [cuboctahedron]", "Pd1": "8 Pd at 2.75 Å and 4 Nb at 2.82 Å [cuboctahedron]", "Pd2, Pd3, Pd4 and Pd6": "4 Sn at 2.78 to 2.85 Å and 8 Pd at 2.82 to 2.85 Å [cuboctahedron]", "Pd5": "2 Nb at 2.75 Å, 8 Pd (2 at 2.75, 4 at 2.82 and 2 at 2.84 Å) and 2 Sn at 2.92 Å [cuboctahedron]", "Sn1 and Sn2": "12 Pd at 2.78 to 2.92 Å [cuboctahedron]"}, "shortest_distances_of_other_pairs_Å": {"Sn–Sn": 3.98, "Nb–Nb": 3.99}, "lowest_mixture_of_other_formulas": [{"formula": "Pd3Sn", "space_group": "Pm-3m", "share_of_atoms": 0.8, "formation_energy_eV_per_atom": -0.5, "structure_is_from": "the Materials Project"}, {"formula": "NbPd3", "space_group": "Pmmn", "share_of_atoms": 0.2, "formation_energy_eV_per_atom": -0.442, "structure_is_from": "the Materials Project"}], "energy_above_that_mixture_meV_per_atom": -1}, "structure": {"cell": {"a": 3.986, "c": 19.978}, "sites": [["Nb", "1a", 0, 0, 0], ["Pd", "1c", 0.5, 0.5, 0], ["Pd", "2e", 0, 0.5, 0.5], ["Pd", "2h", 0.5, 0.5, 0.1961], ["Pd", "2h", 0.5, 0.5, 0.3987], ["Pd", "4i", 0, 0.5, 0.0947], ["Pd", "4i", 0, 0.5, 0.2985], ["Sn", "2g", 0, 0, 0.2013], ["Sn", "2g", 0, 0, 0.4004]], "relaxed_in": "r²SCAN", "before_relaxation": {"source": "a calculated one from the Alexandria database", "space_group": "P4/mmm", "cell": {"a": 4.024, "c": 20.17}, "sites": [["Nb", "1a", 0, 0, 0], ["Pd", "1c", 0.5, 0.5, 0], ["Pd", "2e", 0, 0.5, 0.5], ["Pd", "2h", 0.5, 0.5, 0.1963], ["Pd", "2h", 0.5, 0.5, 0.3991], ["Pd", "4i", 0, 0.5, 0.0948], ["Pd", "4i", 0, 0.5, 0.2987], ["Sn", "2g", 0, 0, 0.2014], ["Sn", "2g", 0, 0, 0.4003]]}}, "notes_on_the_results": {"notes": ["The relaxed crystal is itself among the listed phases, one from Alexandria.", "No lower state came from starting with parallel or opposed spins."]}, "run_times": {"relaxation_and_ground_state": ["The learned potential PET-MAD, first guess at the structure, which DFT may not use (20 atoms): 20 s on 4 vCPUs (Intel Xeon).", "r²SCAN single point, 7 runs (20 atoms): from 14 s (98 k-points, light settings) to 50 s (98 k-points, spin-polarised, light settings) on 4 vCPUs (Intel Xeon), summing to 3.2 min.", "r²SCAN single point, 4 runs: from 17 s (40 atoms, 49 k-points, spin-polarised, light settings) to 35 s (20 atoms, 676 k-points) on 16 vCPUs (Intel Xeon), summing to 1.7 min.", "r²SCAN relaxation (20 atoms, 128 k-points, 5 steps): 14 s on 16 vCPUs (Intel Xeon).", "r²SCAN single point with band energies (20 atoms, 144 k-points, bands at 96 k-points): 34 s on 16 vCPUs (Intel Xeon).", "r²SCAN single point with density of states (20 atoms, 50 k-points, 400-point k-mesh for the density of states): 17 s on 16 vCPUs (Intel Xeon).", "r²SCAN+SOC single point with density of states (20 atoms, 50 k-points, 400-point k-mesh for the density of states): 61 s on 16 vCPUs (Intel Xeon).", "Together these used 75 vCPU-minutes."]}}